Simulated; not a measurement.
{"formula": "Ag3CuS2", "space_group": "I4_1/amd", "property": "the gap and the moments in HISS, a hybrid with two range separations", "method": {"name": "a middle-range hybrid, starting from the crystal as relaxed in r²SCAN", "program": "dft", "run_in": "HISS", "in_general": "HISS has exact exchange only at middle range (Lucero et al., 2012). Spin–orbit coupling and zero-point motion are left out. Allowing for those, in our tests it usually beat HSE06 in main-group semiconductors above 1.5 eV (tetrahedral ones mostly within 0.3), copper and silver halides, and wide-gap ionic crystals, though there it stays too narrow. Narrower gaps were too wide, and transition-metal oxides' by up to 3 eV. The DFT code gives the levels and the moments, and our own scripts find the band edges among them.", "caveats": ["The authors of HISS fitted its three parameters partly to the band gaps of a small set of solids, and this crystal may have been among them."]}, "notes": ["The DFT code calculated the crystal as relaxed in r²SCAN, with no atom moved, in HISS, which has exact exchange only at middle range, on PBE: at most 36%, where two electrons are 0.8 Å apart, and none where they meet or are far apart."], "values": {"band_gap_by_HISS_in_eV": 1.38, "excess_of_the_least_direct_gap_over_the_band_gap_by_HISS_in_eV": 0}, "structure": {"origin_choice": 2, "cell": {"a": 8.537, "c": 12.064}, "sites": [["Ag", "8c", 0, 0, 0], ["Ag", "16g", 0.3153, 0.5653, 0.875], ["Cu", "8e", 0, 0.25, 0.2245], ["S", "16h", 0, -0.0023, 0.2131]], "relaxed_in": "r²SCAN", "starting_structure": "a measured one from the Crystallography Open Database"}, "notes_on_the_results": {"notes": ["Band gap (HISS): 1.38 eV, direct, at Γ. r²SCAN's own gap is 0.47 eV, and direct."]}, "run_times": {"this_calculation": ["HISS single point with band energies (24 atoms, 75 k-points, bands at 4 k-points): 3.7 min on 32 vCPUs (AMD EPYC)."]}}